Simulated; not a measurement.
{"formula": "TiGa3", "space_group": "Pm-3m", "property": "electric field gradients and quadrupole couplings", "method": {"name": "r²SCAN", "program": "dft", "known_error": "In our tests on 74 crystals, 83 quadrupole couplings of various elements lay typically 10% from the measured ones, and within 25% four times in five, though small ones can be far off."}, "notes": ["The gradients are for atoms at rest. Vzz is the tensor's principal value of largest size. A coupling is the size of eQVzz/h, for the isotope's tabulated quadrupole moment Q (Stone, IAEA, INDC(NDS)-0833, 2021)."], "structure": {"cell": {"a": 3.951}, "sites": [["Ti", "1a", 0, 0, 0], ["Ga", "3c", 0, 0.5, 0.5]], "relaxed_in": "r²SCAN", "starting_structure": "a calculated one from the Alexandria database"}, "values": {"sites": {"Ti": {"Vzz_1e21_V_per_m2": 0.0}, "Ga": {"Vzz_1e21_V_per_m2": 6.18, "asymmetry": 0.0, "Vzz_axis": "along ⟨100⟩", "isotope": "69Ga", "quadrupole_coupling_size_MHz": 25.6, "highest_NQR_line_MHz": 12.8}}}, "ground_state": {"method": "r²SCAN", "program": "dft", "energy_above_hull_meV_per_atom": 72, "magnetic_order": "none"}, "notes_on_the_results": {"notes": ["Among the atoms of Ga, Vzz lies along 3 different directions.", "By Löwdin's projections, Ga's p orbital along the axis of Vzz holds 0.62 electrons, and the two across it 0.78 each on average. These counts move charge from anions to cations, so they compare only between sites with like neighbours, and to about 0.03 electron. In our tests an imbalance of under 0.2 electron followed the gradient poorly.", "The remaining notes are on the crystal's structure and ground state.", "The crystal lies 72 meV per atom above another structure of this formula, a measured one (COD 1533859) in space group I4/mmm."]}, "run_times": {"this_property": ["r²SCAN single point with electric field gradients, 2 runs (4 atoms): 15 s (6,912 k-points) and 31 s (16,000 k-points) on 4 vCPUs (Intel Xeon).", "r²SCAN single point (4 atoms, 3,456 k-points): 21 s on 4 vCPUs (Intel Xeon).", "Together these used 4.5 vCPU-minutes."]}}